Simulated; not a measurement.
{"formula": "Rb2PuO2Cl4", "space_group": "C2/m", "property": "effective masses", "method": {"name": "r²SCAN+rVV10 without spin–orbit coupling or phonons, as the bare bands' conductivity masses, averaged over each edge's carriers at 300 K", "program": "The DFT code and BoltzTraP2 26.3.1"}, "notes": ["A carrier's mass is the harmonic mean over directions.", "The distance to the next band is the least at one k-point, among the states within 0.1 eV of the edge.", "The moments are held in their order, which a real crystal may have lost at 300 K. Another order, even of nearly the same energy, can halve or double a heavy mass.", "Values are capped at 50 mₑ. A heavier mass is only rough, and the interpolation's noise can make it far too light.", "In reality an actinide's 5f bands are much changed by spin–orbit coupling and by correlation, which are left out, so the figures for any edge that is made of them are only a rough guide.", "The remaining notes are on the crystal's structure and ground state.", "A partly filled 5f shell has several states in r²SCAN, and a calculation can end in one that is up to 0.1 eV per atom above the lowest, with another gap and another ranking of the magnetic orders.", "r²SCAN puts the filled 5f levels of plutonium too high and the empty ones too low, so the real gap may be much wider than r²SCAN's, as it was by 1.5 to 2 eV in our tests of three dioxides.", "r²SCAN+rVV10 can choose the wrong magnetic order, or give one to a crystal that really has none."], "caution": "Some of these results are doubtful; see the notes after them.", "structure": {"cell": {"a": 11.221, "b": 7.511, "c": 5.533, "beta": 98.17}, "sites": [["Rb", "4i", 0.3407, 0, 0.695], ["Pu", "2a", 0, 0, 0], ["O", "4i", 0.1174, 0, 0.2428], ["Cl", "8j", 0.1079, 0.2582, 0.7826]], "relaxed_in": "r²SCAN+rVV10", "starting_structure": "a measured one from the Crystallography Open Database"}, "values": {"electron_mass_mₑ": 19, "electron_masses_by_direction_mₑ": {"along b": 6.3, "at 35° from c": "over 50", "at 35° from the normal to the bc plane": "over 50"}, "electron_density_of_states_mass_mₑ": 16, "effective_density_of_conduction_states_at_300_K_per_cm3": 1.6e+21, "distance_to_the_next_conduction_band_of_its_spin_eV": 0.17, "hole_mass_mₑ": 3.5, "hole_masses_by_direction_mₑ": {"along b": 1.5, "at 40° from the normal to the bc plane": 5.8, "at 40° from c": "over 50"}, "hole_density_of_states_mass_mₑ": 5.0, "effective_density_of_valence_states_at_300_K_per_cm3": 2.8e+20, "distance_to_the_next_valence_band_of_its_spin_eV": 0.33}, "ground_state": {"method": "r²SCAN+rVV10", "program": "dft", "energy_above_hull_meV_per_atom": 0, "magnetic_order": "antiferromagnetic"}, "notes_on_the_results": {"notes": ["Electrons: 6.26 mₑ along b, 1400 at 35° from c and 4900 at 35° from the normal to the bc plane, with a harmonic mean of 18.7. Their density-of-states mass, with all bands and valleys, is 15.9 mₑ. At the edge's own wavevector, the next band of its spin lies 0.28 eV higher. Among the states within 0.1 eV of the edge, that vertical distance falls to about 0.17 eV.", "Holes: 1.47 mₑ along b, 5.81 at 40° from the normal to the bc plane and 620 at 40° from c, with a harmonic mean of 3.52. Their density-of-states mass, with all bands and valleys, is 4.97 mₑ. At the edge's own wavevector, the next band of its spin lies 0.43 eV lower. Among the states within 0.1 eV of the edge, that vertical distance falls to about 0.33 eV.", "The gap of these bands, 1.28 eV, is well under HSE06's, 2.75, so their edges may be other states than the real ones, or have other shapes.", "The magnetic cell is twice as large as the crystal's primitive cell. That folds the bands, so the next band can be the same one, brought from another wavevector.", "The remaining notes are on the crystal's structure and ground state.", "The ground state's moments on plutonium are the spins alone, without the orbital moments that spin–orbit coupling brings. The real moments on plutonium, and their order, may be quite different, or they may vanish."], "on_the_method": {"known_error": "We have no test on magnets or on bands as narrow as its electrons' and holes', whose masses depend strongly on the functional, and whose real carriers often hop as small polarons."}}, "run_times": {"this_property": ["r²SCAN+rVV10 single point with band energies, 5 runs (18 atoms, 96 k-points, spin-polarised): from 41 s (bands at 27 k-points) to 2.2 min (bands at 320 k-points) on 16 vCPUs (AMD EPYC), summing to 7.9 min.", "BoltzTraP2, band interpolation and Boltzmann transport (18 atoms, 14 bands, 236 irreducible k-points): 7 s on 4 vCPUs (Intel Xeon).", "Together these used 2.1 vCPU-hours."]}}